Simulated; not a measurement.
{"formula": "LiCl·H2O", "space_group": "Cmcm", "property": "point defect", "of": {"defect": "interstitial O"}, "method": {"name": "r²SCAN supercell at one k-point, searched from several starting structures in PBEsol, relaxed in VASP, given its energies by single points in our DFT code, corrected for its size, and set against HSE06's band edges", "program": "VASP 6.6.1 for the supercells' structures, with our DFT code for their energies, our DFT code for the band edges and the permittivity, and pydefect 0.10.1 for the correction", "known_error": "This sort of defect wasn't checked systematically, but donors' levels deeper than 0.1 eV were 0.4 eV from measured ones on average, and anion vacancies' 0.6 eV; formation energies were 0.5 eV off for Schottky and Frenkel pairs, nearly all in halides, and a like calculation of neutral oxygen vacancies was 0.8 eV off. All those tests but the oxygen vacancies' had VASP's energies for the supercells, and not our DFT code's. The cells weren't relaxed again in our DFT code, which would usually change the energies only slightly. A capture's relaxation and emission peak are more sensitive to that."}, "notes": ["Charges from +2 to −2 were calculated, in a supercell of 80 atoms whose images lie 10.7 Å apart. There, at one mean-value k-point, away from Γ, VASP relaxed 16 defect structures with PBEsol, and then, with r²SCAN, the best at each charge that the defect held. A relaxation stops, often at its first step in the second functional, once it is predicted to gain under 4 meV more in the first or 8 meV in the second, and that gain is counted. One that runs out of steps may have up to 50 meV left. The size correction (after Kumagai and Oba) uses a static permittivity of 8.6 to 9.5 by axis.", "The remaining notes are on the crystal's structure and ground state.", "The gap in r²SCAN is typically 20 to 30% too narrow, by our tests."], "values": {"host_band_gap_eV": 6.94, "stable_charges": [2, 1, 0, -2], "transition_levels": [{"charges": "+2/+1", "above_valence_band_eV": 0.32, "below_conduction_band_eV": 6.62}, {"charges": "+1/0", "above_valence_band_eV": 1.01, "below_conduction_band_eV": 5.93}, {"charges": "0/-2", "above_valence_band_eV": 3.11, "below_conduction_band_eV": 3.83}], "formation_energy_with_fermi_level_at_valence_band_top_eV": {"+2": 1.11, "+1": 1.44, "0": 2.45, "-1": 5.77, "-2": 8.68}, "formation_energy_with_fermi_level_in_mid_gap_eV": 1.74, "growth_for_these_energies": {"favours_the_defect": "most", "chemical_potentials_from_elements_at_0_K_eV": {"O": -1.1}, "in_equilibrium_with": ["O₂ gas at 1000 K and 1 bar"]}, "opposite_growth": {"chemical_potentials_from_elements_at_0_K_eV": {"O": -1.81}, "in_equilibrium_with": ["H₂ gas at 1000 K and 1 bar", "solid LiCl from the Materials Project"], "adds_to_formation_energy_eV": 0.71}, "unpaired_electrons": {"+2": 0, "+1": 1, "0": 0, "-2": 0}, "capture_of_a_carrier": {"charge_before": 0, "captures": "electron", "zero_phonon_line_eV": 3.62, "relaxation_energy_eV": null, "mean_phonon_energy_meV": null, "huang_rhys_factor": null, "classical_barrier_to_nonradiative_capture_eV": null, "emission_peak_if_radiative_eV": null, "emission_width_at_300_K_eV": null}}, "structure": {"cell": {"a": 7.592, "b": 7.681, "c": 7.591}, "sites": [["Li", "4a", 0, 0, 0], ["Li", "4c", 0, 0.3197, 0.25], ["O", "8f", 0, 0.2652, 0.507], ["H", "16h", 0.1004, 0.3147, 0.5705], ["Cl", "8g", 0.2389, 0.0248, 0.25]], "relaxed_in": "r²SCAN", "starting_structure": "a measured one from the Crystallography Open Database"}, "ground_state": {"method": "r²SCAN", "program": "our DFT code", "energy_above_hull_meV_per_atom": 0, "magnetic_order": "none"}, "notes_on_the_results": {"notes": ["Aligned by the mean electrostatic potential, HSE06's valence-band top lies 0.59 eV below r²SCAN's, and its conduction-band bottom 0.20 eV above r²SCAN's, whose gap is 6.15 eV with the supercell's settings. Unless it is said below, a deep level stays put while those edges move, so its depth changes by that edge's shift.", "The formation energies and levels are from single points in our DFT code with r²SCAN, at the same k-point, on the structures that VASP relaxed: the perfect cell's and the defect's at charges of +2, +1, 0, −1 and −2. The elements' energies are our DFT code's too, as the chemical potentials are. The structures, the spins, the orbitals that decide which states count and the relaxation that follows a capture are VASP's. So are r²SCAN's own gap and band edges above, and the energy by which the perfect crystal traps a carrier, which therefore compares only roughly with the energies here.", "The level (0/−2) takes more than one electron at once (negative U), and there the charge −1 lies 0.20 eV higher.", "At a charge of −2, it has 2 H at 1.03 Å, and one Li atom has moved 1.3 Å towards it. At a charge of 0, it has 1 Cl at 1.63 Å. At a charge of +1, with one unpaired electron and 60% of the atoms' spin on one O, it has 1 Cl at 1.60 Å, and one H atom has moved 1.1 Å away from it. At a charge of +2, it has 2 Cl at 1.71 to 1.77 Å and 1 Li at 2.07 Å, and 2 H atoms have moved 0.9 to 1.0 Å off their sites.", "From its element at 0 K, whatever else that would form, it costs 1.10 eV less.", "At a charge of 0 the defect can capture an electron from the conduction-band bottom, which frees 3.62 eV. The energy that the atoms then give to phonons is uncertain, since before they move the captured carrier may lie partly in a band, so it isn't given, and nor is what follows from it. Any error in HSE06's gap passes into these energies. This capture is at the level (0/−1), 3.32 eV above the valence-band top and 3.62 eV below the conduction-band bottom. That isn't among the levels above, since the state at a charge of −1 misses being stable by 0.20 eV where it comes nearest. In that state, with one unpaired electron and 68% of the atoms' spin on one O, it has 2 H at 1.24 Å and 1 Li at 1.89 Å.", "Cl₂, H₂ and O₂ are taken as no richer than at 1000 K and 1 bar, and all else is at 0 K. With the Fermi level less than 2.60 eV below the conduction-band bottom its energy is below zero, so it would form until it had pushed the Fermi level back.", "The level (+2/+1) lies inside r²SCAN's own valence band, and would leave the gap if it moved with that edge to HSE06's. By this method, the last hole at a charge of +2 and +1 is bound hardly more deeply, if at all, than one that traps itself in the perfect crystal, which gains 1.30 eV with its self-interaction avoided. So it may belong or pass to the host, and those charges may not be stable. Each charge's spin was chosen at a k-point that splits degenerate levels, and in PBEsol unless another came close there, so a higher one may be the true one. Only its likeliest places were calculated, so a lower one may have been missed. Only the nearest neighbours are listed, so longer bonds may be left out. HSE06 often makes so wide a gap too narrow, by a few tenths of an eV or, in the widest, by over 2 eV, so levels may lie further from one edge or both than is given, and one just inside the true gap may be missed. The edges' error also passes into the formation energies of charged states, and of those with a shallow or localised carrier."]}, "run_times": {"this_property": ["Our DFT code, r²SCAN single point (20 atoms, 36 k-points): 7 s on 4 vCPUs (AMD EPYC).", "Our DFT code, HSE06 single point with band energies (20 atoms, 32 k-points, bands at 1 k-point): 22 s on 16 vCPUs (AMD EPYC).", "Our DFT code, r²SCAN single point with band energies (20 atoms, 108 k-points, bands at 4 k-points): 10 s on 4 vCPUs (AMD EPYC).", "Our DFT code, r²SCAN DFPT Γ-point phonons, permittivity and Born charges with their ground state (20 atoms, 36 k-points, further k-points of its own for the field's response): 22 s on 16 vCPUs (AMD EPYC).", "pydefect, finite-size charge corrections, 18 runs: 2 to 3 s each on 4 vCPUs, summing to 42 s.", "Our DFT code, r²SCAN single point, 6 runs (1 k-point): from 13 s (81 atoms, charged cell) to 2.3 min (80 atoms) on 4 vCPUs (Intel Xeon), summing to 4.0 min.", "Its runs, timed or not, include those on the perfect crystal, and any on an element, but not those behind its hull of competing phases."]}}